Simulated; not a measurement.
{"formula": "FeNi14Si", "space_group": "P4/mmm", "property": "orbital make-up of the electronic states", "method": {"name": "r²SCAN, with Löwdin's projections of the states", "program": "our DFT code", "known_error": "In our tests on 61 crystals, our DFT code and VASP agreed within 0.05 eV on a centre and 1 point on a share nine times in ten, but another choice of orbitals often changes a share by 10 to 60% of itself, and typically moves a centre by 0.1 eV, or by 0.3 for an early metal's d and 0.7 for a metal's p."}, "notes": ["Our DFT code projects the states on free atoms' orbitals, made orthogonal by Löwdin's method, and our own script averages over energy, so counts and shares are approximate.", "A shell's centre is the mean energy of the middle 80% of its filled states, over all its element's atoms, and its marks are the means around their 10% and 90% points. Its count includes its share of the bonds, so a formally empty shell has one too.", "Energies are from the Fermi level, and states are counted down to −12 eV, or −17 for Si 3p. A shell may have gaps between its marks, so its centre is a mean and needn't be a level. Weight in a distant band can pull a mark far out, and the centre too.", "Densities of states are of both spins, and are converged to about 5%, except beside narrow peaks and in dips. Those at the Fermi level are averaged over about 0.1 eV, so beside a steep edge they take in its tail.", "The rest of the states lies in shells that aren't named, such as most elements' outer s, or in no orbital, as between the atoms. Most metals' empty p shells aren't projected on, so their neighbours' counts and shares take in part of that weight.", "The remaining notes are on the crystal's structure and ground state.", "r²SCAN puts the magnetic metals Cr, Fe and Co too low in energy beside many of their compounds, so one that has been made can seem unstable, most of all where that element is among its competing phases.", "r²SCAN can give a metal moments that are too large, or that the real one lacks, and can choose the wrong order."], "structure": {"cell": {"a": 4.937, "c": 6.948}, "sites": [["Fe", "1a", 0, 0, 0], ["Ni", "1b", 0, 0, 0.5], ["Ni", "1d", 0.5, 0.5, 0.5], ["Ni", "2e", 0, 0.5, 0.5], ["Ni", "2f", 0, 0.5, 0], ["Ni", "8r", 0.2516, 0.2516, 0.2494], ["Si", "1c", 0.5, 0.5, 0]], "relaxed_in": "r²SCAN", "starting_structure": "a calculated one from the Alexandria database"}, "values": {"filled_shells": {"Fe 3d": {"electrons_per_atom": 6.6, "centre_eV": -3.6, "lower_mark_eV": -5.4, "upper_mark_eV": -1.2}, "Ni 3d": {"electrons_per_atom": 8.8, "centre_eV": -2.33, "lower_mark_eV": -4.3, "upper_mark_eV": -0.8}, "Si 3p": {"electrons_per_atom": 3.2, "centre_eV": -5.17, "lower_mark_eV": -7.5, "upper_mark_eV": -1.9}}, "states_at_the_fermi_level_per_eV_per_atom": 1.14, "mean_states_per_eV_per_atom_in_ranges_from_the_fermi_level": {"−1.5 to 0 eV": 1.66, "−0.3 to 0 eV": 1.0, "0 to 0.3 eV": 1.06, "0 to 1.5 eV": 0.67}, "shares_at_the_fermi_level_percent": {"Ni 3d": 89, "Fe 3d": 2, "Si 3p": 1, "the rest": 8}, "states_at_the_fermi_level_per_eV_per_atom_of_its_element": {"Fe 3d": 0.42, "Ni 3d": 1.15, "Si 3p": 0.27}}, "ground_state": {"method": "r²SCAN", "program": "our DFT code", "energy_above_hull_meV_per_atom": 31, "magnetic_order": "ferromagnetic"}, "notes_on_the_results": {"notes": ["Within 1.5 eV of the Fermi level the density of states, per eV and atom and averaged over about 0.1 eV, is highest (3.13) at −1.05 eV. Within 1.5 eV of the Fermi level it is lowest (0.35) at the upper end of that range."]}, "run_times": {"this_property": ["Our DFT code, r²SCAN single point with density of states (16 atoms, 245 k-points, 1,690-point k-mesh for the density of states, spin-polarised): 72 s on 16 vCPUs (AMD EPYC)."]}}